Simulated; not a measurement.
{"formula": "Cs3K3CdCl8", "space_group": "R-3m", "property": "Bader charges", "method": {"name": "r²SCAN+rVV10, with Bader's analysis of the density", "program": "our DFT code", "known_error": "In our tests on over 100 crystals, our DFT code's and VASP's mean charges of an element differed by 0.01 e in the median, and by about 0.3 e at most, in perchlorates, where our DFT code's match a calculation with all the electrons."}, "notes": ["Sites are numbered by element in the order of the structure's list, and are given only where an element's atoms differ by 0.05 e or more.", "A Bader charge is not an oxidation state: in a salt it's usually smaller, and in an alloy it also counts how the atoms share the space.", "Our own script averages the atoms' charges, and gives any maximum of the density on a bond between two like atoms of a non-metal or metalloid to those atoms.", "The remaining notes are on the crystal's structure and ground state.", "The gap of a halide in r²SCAN+rVV10 is typically 25 to 35% too narrow, by our tests."], "values": {"mean_charges_e": {"Cs": 0.86, "K": 0.86, "Cd": 1.23, "Cl": -0.8}, "charges_of_unlike_sites_e": {"Cl1": -0.85, "Cl2": -0.78}, "mean_basin_volumes_Å3": {"Cs": 38.0, "K": 21.5, "Cd": 16.4, "Cl": 35.8}}, "structure": {"cell": {"a": 8.893, "c": 23.658}, "sites": [["Cs", "9d", 0.5, 0, 0.5], ["K", "9e", 0.5, 0, 0], ["Cd", "3a", 0, 0, 0], ["Cl", "6c", 0, 0, 0.2605], ["Cl", "18h", 0.1436, 0.8564, 0.0637]], "relaxed_in": "r²SCAN+rVV10", "starting_structure": "a calculated one from the Alexandria database"}, "ground_state": {"method": "r²SCAN+rVV10", "program": "our DFT code", "energy_above_hull_meV_per_atom": 56, "magnetic_order": "none"}, "notes_on_the_results": {"notes": ["The basins leave out 11% of the cell, where the density is under 0.001 electrons per bohr³."]}, "run_times": {"this_property": ["Our DFT code, r²SCAN+rVV10 single point with Bader charges (15 atoms, 108 k-points): 16 s on 16 vCPUs (Intel Xeon)."]}}